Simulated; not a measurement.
{"formula": "Tl3PbMn2Cl9", "space_group": "P-3m1", "property": "relaxed structure and formation energy", "method": {"name": "r²SCAN+U+rVV10 (U = 1.7 eV on Mn)", "program": "dft", "known_error": "On oxides and halides with a U in our tests, it missed measured formation enthalpies by 0.03 eV per atom and volumes by 2% on average. Its competing phases and elements may have used any of our builds. Put on one zero, their energies agreed within 0.13 meV per atom in nine of ten, but about one magnetic run in fifty ended in another state."}, "notes": ["A learned potential took the relaxation's first steps, and DFT finished it. No distortion of lower symmetry was looked for, except any that an order of spins or orbitals brings, so the crystal may be unstable against one.", "The values with spin–orbit coupling rest on a further run, with no atom moved and the spins started along c. All the others leave it out. In our tests on four compounds of Pb, formation energies lay 0.12 eV per atom below measured enthalpies on average without the coupling, and 0.03 below with it.", "The hull is built from a list of measured and predicted phases of these elements, in the same method. Most of those were relaxed by a learned potential and then loosely by DFT, which in a few left the potential's cell as it was.", "The energies of the metals with a U, and of O₂, F₂ and Cl₂, each have a shift that is fitted to measured formation enthalpies.", "A label such as Tl1 counts that element's sites, in the structure's order.", "The formation energy is relative to hcp Tl, fcc Pb, Mn's fitted energy and Cl₂'s fitted energy.", "Our list of phases has no other structure of this formula, so none was compared.", "In our tests on five chlorides and bromides, the gap in r²SCAN with a U was up to 1.5 eV too narrow.", "With spin–orbit coupling a gap in r²SCAN+U+rVV10 is usually too narrow, so it needn't be nearer the real one than the gap without.", "r²SCAN+U+rVV10 can choose the wrong magnetic order, or give one to a crystal that really has none."], "caution": "Some of these results are doubtful; see the notes after them.", "values": {"formation_energy_eV_per_atom": -1.366, "energy_above_hull_meV_per_atom": 57, "band_gap_eV": 3.65, "gap_is_direct": false, "least_direct_gap_eV": 3.73, "density_g_per_cm3": 4.92, "volume_Å3_per_atom": 28.13, "magnetic_order": "antiferromagnetic", "kind_of_order_is_decided_in_this_method": true, "net_moment_μB_per_formula_unit": 0.0, "formation_energy_with_spin_orbit_eV_per_atom": -1.306, "band_gap_with_spin_orbit_eV": 3.28, "dimensions_of_bonding": 3, "is_polar": false, "nearest_neighbours_Å": {"Mn–Cl": 2.45, "Pb–Cl": 2.81, "Tl–Cl": 3.29}, "neighbours": {"Tl1": "12 Cl (6 at 3.54 and 6 at 3.59 Å) [TlCl₁₂ cuboctahedron]", "Tl2": "9 Cl (3 at 3.29 and 6 at 3.60 Å)", "Pb": "6 Cl at 2.81 Å [PbCl₆ octahedron, angles 81 to 99°]", "Mn": "6 Cl (3 at 2.45 and 3 at 2.56 Å) [MnCl₆ octahedron]", "Cl1": "2 Mn at 2.56 Å (180° apart) and 4 Tl (2 at 3.29 and 2 at 3.59 Å)", "Cl2": "1 Mn at 2.45 Å, 1 Pb at 2.81 Å (Mn–Cl–Pb 172°) and 3 Tl (1 at 3.54 and 2 at 3.60 Å)"}, "lowest_mixture_of_other_formulas": [{"formula": "TlMnCl3", "space_group": "Pnma", "share_of_atoms": 0.667, "formation_energy_eV_per_atom": -1.48, "structure_is_from": "the Materials Project"}, {"formula": "TlPb2Cl5", "space_group": "P2_1/c", "share_of_atoms": 0.267, "formation_energy_eV_per_atom": -1.346, "structure_is_from": "the Materials Project"}, {"formula": "TlCl", "space_group": "Pm-3m", "share_of_atoms": 0.067, "formation_energy_eV_per_atom": -1.158, "structure_is_from": "the Materials Project"}], "energy_above_that_mixture_meV_per_atom": 57}, "structure": {"cell": {"a": 7.183, "c": 9.444}, "sites": [["Tl", "1a", 0, 0, 0], ["Tl", "2d", "1/3", "2/3", 0.27], ["Pb", "1b", 0, 0, 0.5], ["Mn", "2d", "1/3", "2/3", 0.8411], ["Cl", "3e", 0.5, 0, 0], ["Cl", "6i", 0.1688, 0.8312, 0.6984]], "relaxed_in": "r²SCAN+U+rVV10 (U = 1.7 eV on Mn)", "before_relaxation": {"source": "a calculated one from the Alexandria database", "space_group": "P-3m1", "cell": {"a": 7.305, "c": 9.549}, "sites": [["Tl", "1a", 0, 0, 0], ["Tl", "2d", "1/3", "2/3", 0.2618], ["Pb", "1b", 0, 0, 0.5], ["Mn", "2d", "1/3", "2/3", 0.8366], ["Cl", "3e", 0.5, 0, 0], ["Cl", "6i", 0.1701, 0.8299, 0.6982]]}}, "notes_on_the_results": {"notes": ["Through its 12 Cl, Tl1 shares faces with 6 Tl, 2 Pb and 6 Mn, and corners with 6 Tl. Through its 9 Cl, Tl2 shares faces with 3 Tl and 4 Mn, edges with 3 Pb, and corners with 9 Tl. Through its 6 Cl, Pb shares faces with 2 Tl, edges with 6 Tl, and corners with 6 Mn. Through its 6 Cl, Mn shares faces with 7 Tl, and corners with 3 Pb and 3 Mn (Mn–Cl–Mn 180°).", "In rougher runs, whose k-points may differ, another magnetic order lies only 2.5 meV per Mn above the one that is given, and has a gap in r²SCAN+U+rVV10 that is about 0.5 eV narrower.", "Occupations of the d shells' natural orbitals, out of 1 for each spin, with U = 1.7 eV on Mn: Mn, majority 1.00 × 3, 0.99 × 2 and minority 0.10 × 2, 0.03 × 3.", "The band gap is indirect, from K to L. The least direct gap lies at L."]}, "run_times": {"relaxation_and_ground_state": ["The learned potential PET-OMat, first guess at the structure, which DFT may not use (15 atoms): 13 s on 4 vCPUs (Intel Xeon).", "r²SCAN+U+rVV10 single point, 4 runs (15 atoms, spin-polarised): from 19 s (36 k-points, light settings) to 26 s (48 k-points, light settings) on 4 vCPUs (Intel Xeon), summing to 91 s.", "r²SCAN+U+rVV10 single point, 6 runs (30 atoms, spin-polarised, light settings): from 5 s (18 k-points) to 35 s (24 k-points) on 16 vCPUs, summing to 88 s.", "r²SCAN+U+rVV10 relaxation, 3 runs (15 atoms, spin-polarised): from 13 s (108 k-points, 2 steps) to 33 s (108 k-points, 4 steps) on 16 vCPUs (Intel Xeon), summing to 65 s.", "r²SCAN+U+rVV10 single point with band energies, 3 runs (15 atoms, spin-polarised): from 12 s (18 k-points, bands at 10 k-points) to 36 s (108 k-points, bands at 26 k-points) on 16 vCPUs (Intel Xeon), summing to 80 s.", "r²SCAN+U+rVV10+SOC single point with band energies, 2 runs (15 atoms, 18 k-points): 10 s (bands at 10 k-points) and 57 s (with a search for the band edges over many further k-points) on 16 vCPUs.", "Together these used 87 vCPU-minutes."]}}